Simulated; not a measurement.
{"formula": "YAlC", "space_group": "Cmcm", "property": "surface energy and work function", "of": {"face": "(0 0 1)", "termination": "YAlC, with YAlC at 2.52 Å beneath it as cut"}, "method": {"name": "r²SCAN+rVV10 on a slab", "program": "dft", "known_error": "In our r²SCAN tests, work functions were 0.2 eV too low on average and up to 0.7 (37 faces of 16 crystals), and five elements' mean surface energies within 21% of measurement; compounds' are untested."}, "notes": ["The surface stress is rough: in our test on one face of a metal, it went from 0.8 to 1.9 N/m with the mesh and the thickness.", "Layers, chains or molecules can stay where the learned potential left them, with forces under the limit, so the outer atoms' moves are unsure.", "The cut breaks 10.3 Y–C (2.52 Å) and 10.3 Y–Y (3.52 Å) bonds per nm², for the two new faces together.", "The slab is bare and stoichiometric. A learned potential (PET-OMat) chose its cut and starting positions, from which r²SCAN+rVV10 relaxed it. A reconstruction may have been missed, and no other thickness was tried."], "structure": {"cell": {"a": 3.401, "b": 11.404, "c": 5.036}, "sites": [["Y", "4c", 0, 0.1723, 0.25], ["Al", "4c", 0, 0.4293, 0.25], ["C", "4c", 0, 0.8277, 0.25]], "relaxed_in": "r²SCAN+rVV10", "starting_structure": "a calculated one from the Materials Cloud three-dimensional crystals database, as copied in the data set Massive Atomic Diversity", "slab": {"atoms": 18, "thickness_A": 15.1, "surface_cell": {"a": 3.4, "b": 5.95, "gamma": 106.6}}}, "values": {"surface_energy_J_per_m2": 1.44, "work_function_eV": 3.59, "tensile_surface_stress_averaged_over_directions_N_per_m": 1.1, "outer_atoms_move_out_from_slab_middle_A": {"Y": -0.01, "Al": -0.05, "C": -0.03}}, "ground_state": {"method": "r²SCAN+rVV10", "program": "dft", "energy_above_hull_meV_per_atom": 4, "magnetic_order": "none"}, "run_times": {"this_property": ["The learned potential PET-OMat, first guess at the structure, which DFT may not use (6 atoms): 8 s on 4 vCPUs (Intel Xeon).", "The learned potential PET-OMat, screening and relaxations of candidate slabs, 3 runs (at most 112 atoms): from 22 s (1 face) to 2.5 min (14 faces) on 16 vCPUs, summing to 3.7 min.", "r²SCAN+rVV10 relaxation in a fixed cell, 3 runs (cell with vacuum): from 16 s (18 atoms, 121 k-points, 4 steps) to 29 s (24 atoms, 55 k-points, 6 steps) on 16 vCPUs (AMD EPYC), summing to 63 s.", "r²SCAN+rVV10 single point, 6 runs: from 9 s (6 atoms, 3,328 k-points) to 29 s (24 atoms, 112 k-points, cell with vacuum) on 16 vCPUs (AMD EPYC), summing to 2.0 min.", "Together these used 1.8 vCPU-hours.", "These runs were for 3 cuts of its faces together."]}}